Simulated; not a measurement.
{"formula": "La4Sn2Sb", "space_group": "I-42d", "property": "magnetic ground state among collinear orders", "method": {"name": "r²SCAN", "program": "dft", "known_error": "On metals with no moment on V to Ni or in an f shell in our tests, it told rightly whether a magnet has a net moment or is an antiferromagnet in 4 of 7, gave moments to 7 of 18 that have no magnetic order, and made weak magnets' moments several times too large. Its competing phases and elements may have used any of our builds. Put on one zero, their energies agreed within 0.13 meV per atom in nine of ten, but about one magnetic run in fifty ended in another state."}, "notes": ["The moments are spins alone, and a site's is that within a sphere whose radius is about 0.4 of its atom's shortest bond.", "The values with spin–orbit coupling rest on a further run, with no atom moved and the spins started along c. All the others leave it out.", "The polarisation is averaged over about 0.1 eV."], "caution": "Some of these results are doubtful; see the notes after them.", "structure": {"cell": {"a": 9.813, "c": 9.794}, "sites": [["La", "16e", 0.0708, 0.1807, 0.3061], ["Sn", "8d", 0.3741, 0.25, 0.125], ["Sb", "4a", 0, 0, 0]], "relaxed_in": "r²SCAN", "starting_structure": "a calculated one, made by putting other elements into a structure from the Materials Project or the Crystallography Open Database and relaxing it with the learned potential PET-OMat"}, "values": {"magnetic_order": "ferromagnetic", "kind_of_order_is_decided_in_this_method": false, "net_moment_μB_per_formula_unit": 0.71, "magnetisation_T": 0.035, "site_moments_μB": {"La": 0.08}, "spin_polarisation_at_fermi_level_percent": 29, "with_spin_orbit": {"net_spin_moment_μB_per_formula_unit": 0.45}, "without_it_on_the_same_k_points": {"net_spin_moment_μB_per_formula_unit": 0.43}, "list_of_orders": [{"order": "parallel spins", "energy_meV_per_magnetic_atom": 0}, {"order": "no moments", "energy_meV_per_magnetic_atom": 2.4}]}, "ground_state": {"method": "r²SCAN", "program": "dft", "energy_above_hull_meV_per_atom": 2}, "notes_on_the_results": {"notes": ["By their coarse meshes of k-points, the list's energies can be several meV off.", "The magnetic order is undecided, since the lowest states are too close to rank with confidence. One of them has no moments, and the values are for another. DFT often gives a metal weak moments that the real one lacks, so this one's may not be real.", "This is the lowest state found from seven collinear starts. The list's distances and energies, per La, are from rougher runs with fewer k-points, on the structure relaxed from parallel spins. With the full k-points, and relaxed only where that promised a gain, the best other state lies 1.5 meV per La higher.", "Its states at the Fermi level have no value with spin–orbit coupling, since the ground state and the further runs with it and without it don't all have the same net moment, which may or may not be the coupling's doing."]}}